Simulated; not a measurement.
{"formula": "PtS", "space_group": "P4_2/mmc", "property": "the gap in a hybrid whose exact exchange follows the crystal's screening at every distance", "method": {"name": "a range-separated dielectric-dependent hybrid, starting from the crystal as relaxed in r²SCAN", "program": "dft", "run_in": "DD-RSH-CAM with spin–orbit coupling", "in_general": "DD-RSH-CAM (Chen et al., 2018, Phys. Rev. Materials 2, 073803) has full exact exchange at short range, and at long range a share 1/ε∞, by r²SCAN. Elements beyond Ni bring spin–orbit coupling, except beside some lanthanides. Zero-point motion is omitted. On 37 semiconductors without O or Cu, at measured cells, its mean error was 0.16 eV, and plain HSE06's 0.22. Many oxides' gaps are 0.5 to 1 eV too wide. The DFT code gives the permittivity, the screening and the levels. Our own scripts fit the range, and find the band edges, taking levels between the k-mesh's points from a like hybrid of shorter range.", "caveats": ["Where a band edge is made of d levels whose shell isn't full, DD-RSH-CAM's gap can be far too wide: by 1 to 3 eV in the monoxides from MnO to NiO (Liu et al., 2020, J. Phys.: Condens. Matter 32, 015502). In our tests it is 0.7 eV too wide in TiO₂, whose shell is empty, and in LiCoO₂, whose cobalt has no moment, it is 6.5 eV where HSE06 gives 4.2."]}, "notes": ["The DFT code calculated the crystal as relaxed in r²SCAN, with no atom moved, and made its orbitals self-consistent in the dielectric-dependent hybrid DD-RSH-CAM. Here its share of exact exchange falls from 100% at short range to 7.8% at long range, and the rest is PBE's. The share is half way down when two electrons are 0.35 Å apart.", "Where a band edge is made of d levels whose shell isn't full, DD-RSH-CAM's gap can be far too wide: by 1 to 3 eV in the monoxides from MnO to NiO (Liu et al., 2020, J. Phys.: Condens. Matter 32, 015502). In our tests it is 0.7 eV too wide in TiO₂, whose shell is empty, and in LiCoO₂, whose cobalt has no moment, it is 6.5 eV where HSE06 gives 4.2."], "values": {"band_gap_by_DD-RSH-CAM_in_eV": 1.48, "excess_of_the_least_direct_gap_over_the_band_gap_by_DD-RSH-CAM_in_eV": 0.17, "electronic_permittivity_by_r²SCAN": 12.83, "inverse_range_of_the_screening_in_Å⁻¹": 1.37}, "structure": {"cell": {"a": 3.495, "c": 6.112}, "sites": [["Pt", "2c", 0, 0.5, 0], ["S", "2e", 0, 0, 0.25]], "relaxed_in": "r²SCAN", "starting_structure": "a measured one from the Crystallography Open Database"}, "notes_on_the_results": {"notes": ["The share at long range is the inverse of the electronic permittivity, which by perturbation theory in r²SCAN is 12.8, the mean of the principal values 11.0, 11.0 and 16.4.", "The inverse range, μ = 1.37 Å⁻¹, is fitted to the screening, as calculated at 312 wavevectors in the random-phase approximation on r²SCAN's bands.", "Band gap in DD-RSH-CAM, with spin–orbit coupling: 1.48 eV, indirect, from M to a point near k = (0.26, 0, 0.5). The least direct gap is 1.64 eV, at M. Without the coupling the band gap is 1.67 eV. Here k is in the reciprocal axes of the conventional cell."]}, "run_times": {"this_calculation": ["r²SCAN DFPT permittivity and Born charges with their ground state (4 atoms, 486 k-points, 800-point k-mesh for the field's response in a reduced basis): 3.7 min on 4 vCPUs (Intel Xeon).", "RPA@r²SCAN dielectric matrix at one q-point with its ground state (4 atoms, 8 k-points, 670 empty bands, 150 eV screening cutoff): 4 s on 4 vCPUs (AMD EPYC).", "DD-RSH-CAM single point (4 atoms, 216 k-points): 9 s on 16 vCPUs (AMD EPYC).", "DD-RSH-CAM's screened stand-in single point with band energies (4 atoms, 216 k-points, bands at 3 k-points): 33 s on 16 vCPUs (Intel Xeon).", "r²SCAN+SOC single point with band energies (4 atoms, 150 k-points, with a search for the band edges over many further k-points): 26 s on 4 vCPUs (AMD EPYC).", "DD-RSH-CAM+SOC single point (4 atoms, 216 k-points): 55 s on 16 vCPUs (AMD EPYC).", "DD-RSH-CAM's screened stand-in+SOC single point with band energies (4 atoms, 216 k-points, bands at 1 k-point): 59 s on 16 vCPUs (AMD EPYC).", "Together these used 58 vCPU-minutes."]}}